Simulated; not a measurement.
{"formula": "BaZnOS", "space_group": "Cmcm", "property": "relaxed structure and ground state", "method": {"name": "revPBE+D3", "program": "dft", "in_general": "The crystal is relaxed with density functional theory in a plane-wave PAW code, using revPBE+D3, with spin. That is revPBE, a GGA functional, with the D3(BJ) correction for dispersion forces. DFT starts from a learned potential's guess (PET-MAD or PET-OMat) where that lies near the starting structure, and from the starting structure too where the guess goes far. A few collinear magnetic orders are tried wherever a moment survives, and the relaxation keeps the starting symmetry unless such an order lowers it. All this is at 0 K, for perfectly ordered crystals, without zero-point energy, spin–orbit coupling or a Hubbard U."}, "structure": {"cell": {"a": 3.926, "b": 12.835, "c": 6.08}, "sites": [["Ba", "4c", 0, 0.3933, 0.25], ["Zn", "4c", 0, 0.1012, 0.25], ["O", "4a", 0, 0, 0], ["S", "4c", 0, 0.6972, 0.25]], "relaxed_in": "revPBE+D3", "starting_structure": "a measured one from the Crystallography Open Database", "before_relaxation": {"space_group": "Cmcm", "cell": {"a": 3.962, "b": 12.854, "c": 6.117}, "sites": [["Ba", "4c", 0, 0.3921, 0.25], ["Zn", "4c", 0, 0.0978, 0.25], ["O", "4a", 0, 0, 0], ["S", "4c", 0, 0.6939, 0.25]]}}, "values": {"volume_Å3_per_atom": 19.15, "density_g_per_cm3": 5.44, "formation_energy_eV_per_atom": -1.839, "band_gap_eV": 2.38, "least_direct_gap_eV": 2.51, "magnetic_order": "none"}, "measured": ["Measured at 240 K: a = 3.962 Å, b = 12.854 Å and c = 6.117 Å (Broadley et al., Inorganic Chemistry, 2005; COD 4310117). The relaxed volume is 1.6% smaller. In the measured cell, the relaxed fractional coordinates put every atom within 0.05 Å of its measured place."], "notes_on_the_results": {"notes": ["Relaxed BaZnOS: space group Cmcm, 8 atoms in the primitive cell, 19.15 Å³ per atom, 5.44 g/cm³", "Neighbours: Ba has 4 O at 2.84 Å and 4 S (2 at 3.19 and 2 at 3.25 Å) [1 more S at 3.90 Å]. Zn has 2 O at 2.00 Å (99° apart) and 2 S at 2.32 Å [ZnO₂S₂ tetrahedron, angles 99 to 116°]. O has 2 Zn at 2.00 Å (180° apart) and 4 Ba at 2.84 Å. S has 2 Zn at 2.32 Å (116° apart) and 4 Ba (2 at 3.19 and 2 at 3.25 Å). The shortest Ba–Zn distance is 3.31 Å, Ba–Ba 3.93 Å and Zn–Zn 3.93 Å.", "Formation energy: −1.839 eV per atom, from bcc Ba (space group Im-3m), hcp Zn (space group P6_3/mmc), O₂ molecules and orthorhombic S₈ (space group Fddd).", "Magnetism: no moments survive from a start with parallel spins.", "Band gap (revPBE+D3): 2.38 eV, indirect, from Γ to the zone-boundary point k = (0, 1, 0). The least direct gap is 2.51 eV, at Γ. Here k is in the reciprocal axes of the conventional cell."]}, "run_times": {"this_calculation": ["revPBE+D3 single point, 2 runs (8 atoms): 6 s (60 k-points, spin-polarised) and 11 s (240 k-points) on 4 vCPUs (Intel Xeon).", "revPBE+D3 relaxation (8 atoms, 60 k-points, 6 steps): 11 s on 4 vCPUs (Intel Xeon).", "revPBE+D3 single point with band energies, 2 runs (8 atoms, 60 k-points): 7 s (bands at 8 k-points) and 15 s (bands at 83 k-points) on 4 vCPUs (Intel Xeon).", "s-dftd3, D3 dispersion energies at several volumes (8 atoms): 1 s on 4 vCPUs (AMD EPYC).", "Together these used 3.4 vCPU-minutes."]}}